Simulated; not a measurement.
{"formula": "Li3Cr2TiSe6", "space_group": "C2/m", "property": "effective masses", "method": {"name": "r²SCAN without spin–orbit coupling or phonons, as the bare bands' conductivity masses, averaged over each edge's carriers at 300 K", "program": "The DFT code and BoltzTraP2 26.3.1", "known_error": "We have no test on magnets or on bands as narrow as its holes', whose masses depend strongly on the functional, and whose real carriers often hop as small polarons."}, "notes": ["A carrier's mass is the harmonic mean over directions.", "The distance to the next band is the least at one k-point, among the states within 0.1 eV of the edge.", "A density-of-states mass is that of one band with both spins which would hold as many carriers.", "The moments are held in their order, which a real crystal may have lost at 300 K. Another order, even of nearly the same energy, can halve or double a heavy mass.", "Coordinates of k are in the reciprocal axes of the conventional cell.", "The remaining notes are on the crystal's structure and ground state.", "r²SCAN can choose the wrong magnetic order, or give one to a crystal that really has none."], "caution": "Some of these results are doubtful; see the notes after them.", "values": {"electron_mass_mₑ": 1.7, "electron_masses_by_direction_mₑ": {"normal to the bc plane": 0.91, "along c": 3.0, "along b": 3.2}, "electron_density_of_states_mass_mₑ": 3.9, "effective_density_of_conduction_states_at_300_K_per_cm3": 1.9e+20, "conduction_bottom_at": "near k = (0.24, 0.88, 0.41)", "distance_to_the_next_conduction_band_of_its_spin_eV": 0.02, "distance_to_the_conduction_bottom_of_the_other_spin_eV": 0.25, "hole_mass_mₑ": 3.5, "hole_masses_by_direction_mₑ": {"along b": 1.8, "at 19° from the normal to the bc plane": 3.9, "at 19° from c": 18}, "hole_density_of_states_mass_mₑ": 5.9, "effective_density_of_valence_states_at_300_K_per_cm3": 3.6e+20, "valence_top_at": "near k = (0.22, 0.44, 0.3)", "distance_to_the_next_valence_band_of_its_spin_eV": 0.64, "distance_to_the_valence_top_of_the_other_spin_eV": 0.74}, "structure": {"cell": {"a": 6.379, "b": 11.249, "c": 6.658, "beta": 108.73}, "sites": [["Li", "2a", 0, 0, 0], ["Li", "4g", 0, 0.3295, 0], ["Cr", "4h", 0, 0.1658, 0.5], ["Ti", "2d", 0, 0.5, 0.5], ["Se", "4i", 0.2384, 0, 0.7306], ["Se", "8j", 0.2434, 0.3285, 0.7269]], "relaxed_in": "r²SCAN", "starting_structure": "a calculated one from the Alexandria database"}, "ground_state": {"method": "r²SCAN", "program": "dft", "energy_above_hull_meV_per_atom": 30, "magnetic_order": "ferromagnetic", "kind_of_order_is_decided_in_this_method": false}, "notes_on_the_results": {"notes": ["HSE06 puts the conduction bottom near k = (0.29, 0.31, 0.16), so the electrons' masses may differ from these.", "HSE06 puts the valence top at Γ, so the holes' masses may differ from these.", "The gap of these bands, 0.38 eV, is well under HSE06's, 1.46, but HSE06 can overstate the gaps of such compounds, so either may be the nearer.", "The real crystal may be a metal, without these band edges.", "The remaining notes are on the crystal's structure and ground state.", "The magnetic order is undecided, since the lowest states are too close to rank with confidence.", "The gap depends on the order: in r²SCAN and on the same k-points, another state, with opposed spins and no net moment, has a gap that is 0.06 eV wider.", "Without a U, the gap in r²SCAN of a compound with moments on an open d shell can be several times too narrow."]}, "run_times": {"this_property": ["r²SCAN single point with band energies, 6 runs (12 atoms, 192 k-points, spin-polarised): from 14 s (bands at 77 k-points) to 52 s (bands at 320 k-points) on 16 vCPUs, summing to 2.8 min.", "BoltzTraP2, band interpolation and Boltzmann transport (12 atoms, 7 bands, 584 irreducible k-points): 6 s on 4 vCPUs (AMD EPYC).", "Together these used 45 vCPU-minutes."]}}